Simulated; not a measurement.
{"formula": "FeNb2S6", "space_group": "C2/m", "property": "relaxed structure and formation energy", "method": {"name": "r²SCAN+rVV10", "program": "dft", "known_error": "On layered crystals in our tests, it missed measured formation enthalpies by 0.08 eV per atom and volumes by 1.9% on average. Its competing phases and elements may have used any of our builds. Put on one zero, their energies agreed within 0.13 meV per atom in nine of ten, but about one magnetic run in fifty ended in another state."}, "notes": ["The hull is built from a list of measured and predicted phases of these elements, in the same method. Most of those were relaxed by a learned potential and then loosely by DFT, which in a few left the potential's cell as it was.", "In our tests the cohesive energies of 22 transition metals missed by 0.4 eV per atom on average, and a compound carries its elements' errors in proportion.", "The states at the Fermi level are averaged over about 0.1 eV.", "A label such as S1 counts that element's sites, in the structure's order.", "The formation energy is relative to ferromagnetic bcc Fe, bcc Nb and orthorhombic S₈.", "Our list of phases has no other structure of this formula, so none was compared.", "Without a U, r²SCAN+rVV10 can turn an insulating sulfide or selenide with moments into a metal, as r²SCAN did GaV₄S₈ in our tests, though most such metals had no gap in HSE06 either.", "r²SCAN+rVV10 can give a metal moments that are too large, or that the real one lacks, and can choose the wrong order."], "caution": "Some of these results are doubtful; see the notes after them.", "values": {"formation_energy_eV_per_atom": -0.934, "energy_above_hull_meV_per_atom": 75, "cohesive_energy_eV_per_atom": 5.04, "band_gap_eV": 0.0, "states_at_fermi_level_per_eV_per_atom": 0.17, "unenhanced_sommerfeld_coefficient_mJ_per_K2_per_mol_of_atoms": 0.39, "density_g_per_cm3": 4.17, "volume_Å3_per_atom": 19.21, "magnetic_order": "antiferromagnetic", "kind_of_order_is_decided_in_this_method": false, "net_moment_μB_per_formula_unit": 0.0, "dimensions_of_bonding": 2, "is_polar": false, "nearest_neighbours_Å": {"Fe–S": 2.24, "Nb–S": 2.49}, "neighbours": {"Fe": "4 S (2 at 2.24 and 2 at 2.25 Å) and 4 Nb at 3.09 Å [FeS₄ square]", "Nb": "7 S (4 at 2.49, 2 at 2.50 and 1 at 2.60 Å) and 2 Fe at 3.09 Å", "S1": "1 Fe at 2.25 Å and 2 Nb at 2.50 Å", "S2": "1 Fe at 2.24 Å and 2 Nb at 2.49 Å", "S3": "3 Nb (2 at 2.49 and 1 at 2.60 Å)"}, "shortest_distances_of_other_pairs_Å": {"Fe–Fe": 3.3, "Nb–Nb": 3.3}, "lowest_mixture_of_other_formulas": [{"formula": "FeNb4S8", "space_group": "P6_3/mmc", "share_of_atoms": 0.481, "formation_energy_eV_per_atom": -1.234, "structure_is_from": "the Materials Project"}, {"formula": "NbS3", "space_group": "P2_1/m", "share_of_atoms": 0.296, "formation_energy_eV_per_atom": -0.973, "structure_is_from": "the Materials Project"}, {"formula": "FeS2", "space_group": "Pnnm", "share_of_atoms": 0.222, "formation_energy_eV_per_atom": -0.57, "structure_is_from": "the Materials Project"}], "energy_above_that_mixture_meV_per_atom": 75}, "structure": {"cell": {"a": 12.053, "b": 3.296, "c": 9.877, "beta": 118.19}, "sites": [["Fe", "2a", 0, 0, 0], ["Nb", "4i", 0.3235, 0, 0.7135], ["S", "4i", 0.004, 0, 0.23], ["S", "4i", 0.2107, 0, 0.121], ["S", "4i", 0.3366, 0, 0.458]], "relaxed_in": "r²SCAN+rVV10", "before_relaxation": {"source": "a calculated one from the Alexandria database", "space_group": "C2/m", "cell": {"a": 13.491, "b": 3.283, "c": 10.476, "beta": 122.64}, "sites": [["Fe", "2a", 0, 0, 0], ["Nb", "4i", 0.3256, 0, 0.7122], ["S", "4i", 0.0128, 0, 0.2228], ["S", "4i", 0.1971, 0, 0.125], ["S", "4i", 0.3285, 0, 0.4648]]}}, "notes_on_the_results": {"notes": ["DFT reaches this structure both by itself and after a learned potential has taken the relaxation's first steps. No distortion of lower symmetry was looked for, except any that an order of spins or orbitals brings, so the crystal may be unstable against one.", "Through its 4 S, Fe shares edges with 4 Nb. Through its 7 S, Nb shares faces with 2 Nb, and edges with 2 Fe and 2 Nb.", "The strongest bonds, judged by their lengths, form layers, and the shortest contact between those is S–S at 3.38 Å.", "The FeS₂ in the mixture lies 7 meV per atom below its usual form, which is in space group Pa-3 (COD 7700358).", "The magnetic order is undecided, since the lowest states are too close to rank with confidence.", "It has no gap, as the valence and conduction bands overlap, by at least 0.64 eV."]}, "run_times": {"relaxation_and_ground_state": ["The learned potential PET-OMat, first guess at the structure, which DFT may not use (9 atoms): 10 s on 4 vCPUs (AMD EPYC).", "r²SCAN+rVV10 single point, 3 runs (9 atoms): from 10 s (225 k-points, light settings) to 15 s (54 k-points, spin-polarised) on 4 vCPUs (AMD EPYC), summing to 40 s.", "r²SCAN+rVV10 single point, 22 runs (spin-polarised, light settings): from 6 s (9 atoms, 216 k-points) to 40 s (36 atoms, 60 k-points) on 16 vCPUs (AMD EPYC), summing to 6.0 min.", "r²SCAN+rVV10 relaxation, 7 runs (spin-polarised): from 8 s (9 atoms, 108 k-points, 2 steps) to 44 s (18 atoms, 288 k-points, 4 steps) on 16 vCPUs (AMD EPYC), summing to 2.6 min.", "r²SCAN+rVV10 single point with band energies, 3 runs (18 atoms, 288 k-points, spin-polarised): from 22 s (bands at 15 k-points) to 35 s (bands at 195 k-points) on 16 vCPUs (AMD EPYC), summing to 80 s.", "Together these used 2.7 vCPU-hours."]}}